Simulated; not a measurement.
{"formula": "CaHfAu4", "space_group": "P4/mmm", "property": "Bader charges", "method": {"name": "r²SCAN, with Bader's analysis of the density", "program": "our DFT code", "known_error": "In our tests on over 100 crystals, our DFT code's and VASP's mean charges of an element differed by 0.01 e in the median, and by about 0.3 e at most, in perchlorates, where our DFT code's match a calculation with all the electrons."}, "notes": ["Sites are numbered by element in the order of the structure's list, and are given only where an element's atoms differ by 0.05 e or more.", "A Bader charge is not an oxidation state: in a salt it's usually smaller, and in an alloy it also counts how the atoms share the space.", "Our own script averages the atoms' charges, and gives any maximum of the density on a bond between two like atoms of a non-metal or metalloid to those atoms.", "Electrons between the atoms, as in an electride, count as an atom's unless the density has a maximum there.", "The values leave out spin–orbit coupling."], "values": {"mean_charges_e": {"Ca": 1.38, "Hf": 1.91, "Au": -0.82}, "charges_of_unlike_sites_e": {"Au1": -0.85, "Au2": -0.79}, "mean_basin_volumes_Å3": {"Ca": 12.1, "Hf": 13.2, "Au": 23.0}}, "structure": {"cell": {"a": 3.621, "c": 8.943}, "sites": [["Ca", "1a", 0, 0, 0], ["Hf", "1d", 0.5, 0.5, 0.5], ["Au", "2g", 0, 0, 0.3425], ["Au", "2h", 0.5, 0.5, 0.177]], "relaxed_in": "r²SCAN", "starting_structure": "a calculated one from the Alexandria database"}, "ground_state": {"method": "r²SCAN", "program": "our DFT code", "energy_above_hull_meV_per_atom": 50, "magnetic_order": "none"}, "run_times": {"this_property": ["Our DFT code, r²SCAN single point with Bader charges (6 atoms, 726 k-points): 18 s on 4 vCPUs (AMD EPYC)."]}}